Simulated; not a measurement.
{"material": "amorphous Si₆₂La₃₈ oxide", "nominal_atomic_percent": {"La": 13.52, "O": 64.41, "Si": 22.06}, "how_its_cells_were_made": "The learned potential PET-MAD-S 1.6 cooled 6 melts of about 103 atoms (starting temperature 3900 to 4200 K) at 86 to 92 K/ps, with its pressure corrected to DFT's, to 45% of their starting temperature, and then to 300 K in a few ps. VASP, in r²SCAN+rVV10 without spin, then relaxed each glass's atoms and volume at 0 K. Springs kept the hot anions from pairing. So fast a quench leaves more disorder than a real glass has, and the composition may really crystallise or unmix.", "cell": "Number 4 of 6. One cell's values scatter about the glass's.", "atoms_in_the_cell": {"La": 14, "O": 65, "Si": 22}, "structure": {"method": "A learned potential's quench, last relaxed in r²SCAN+rVV10 by our DFT code.", "cubic_cell_side_angstrom": 11.303, "positions_angstrom": {"La": [[5.36, 1.9, 0.28], [5.11, 5.05, 5.91], [1.73, 2.59, 2.0], [4.82, 10.95, 3.73], [2.16, 5.78, 9.87], [0.08, 9.3, 8.88], [4.65, 5.32, 1.65], [9.23, 0.1, 0.65], [9.03, 7.2, 0.08], [3.84, 10.52, 9.18], [8.86, 3.6, 5.5], [9.12, 7.73, 5.25], [1.28, 5.5, 4.96], [11.19, 0.67, 5.17]], "O": [[1.75, 2.08, 4.65], [8.19, 4.67, 10.65], [6.96, 11.19, 5.53], [7.01, 11.02, 0.08], [1.51, 9.64, 1.47], [2.56, 8.74, 6.43], [3.92, 1.61, 9.57], [8.79, 9.01, 9.83], [4.45, 10.87, 0.17], [10.97, 6.25, 2.4], [7.52, 4.23, 7.99], [1.06, 1.39, 0.22], [7.37, 1.84, 7.21], [0.72, 2.09, 9.01], [3.67, 3.41, 1.01], [4.3, 6.4, 10.76], [8.63, 9.05, 1.47], [4.72, 9.09, 4.98], [6.69, 6.83, 0.46], [2.87, 0.33, 2.58], [0.86, 4.86, 0.38], [6.5, 3.94, 1.19], [5.74, 1.69, 2.85], [6.89, 8.82, 7.79], [10.58, 0.06, 10.1], [1.65, 11.06, 9.34], [1.95, 7.11, 1.14], [9.5, 5.85, 8.87], [0.58, 7.0, 8.31], [1.67, 9.99, 4.19], [5.92, 9.34, 1.83], [0.4, 4.52, 8.22], [9.05, 4.8, 1.59], [8.56, 2.29, 0.78], [5.56, 8.81, 10.47], [11.18, 8.21, 11.21], [3.09, 4.08, 8.84], [7.01, 6.51, 6.45], [0.2, 0.33, 2.75], [10.74, 2.56, 6.67], [6.68, 2.49, 9.78], [6.33, 6.67, 9.1], [2.24, 8.58, 10.28], [5.13, 3.17, 7.68], [7.56, 10.81, 3.07], [8.25, 10.88, 7.9], [9.49, 8.56, 7.43], [3.5, 6.66, 5.07], [0.45, 10.12, 6.52], [5.52, 11.27, 7.76], [7.42, 8.18, 3.73], [6.65, 3.34, 4.95], [10.8, 3.88, 3.59], [10.37, 5.68, 6.35], [9.41, 10.17, 4.85], [2.03, 5.11, 2.76], [4.7, 7.48, 7.2], [2.9, 1.87, 7.16], [2.94, 4.1, 5.85], [0.46, 7.77, 5.06], [4.37, 1.96, 4.97], [8.95, 1.39, 4.53], [9.64, 3.18, 8.99], [8.92, 5.59, 4.07], [4.73, 4.2, 3.67]], "Si": [[8.26, 11.23, 4.51], [8.67, 4.45, 9.15], [5.47, 2.78, 3.98], [6.95, 0.24, 7.15], [1.23, 9.11, 5.53], [6.3, 7.35, 7.61], [8.04, 3.8, 0.75], [2.94, 2.49, 5.64], [5.7, 7.15, 10.54], [1.09, 5.81, 1.65], [8.36, 9.3, 8.31], [6.63, 2.83, 8.26], [10.83, 5.88, 7.87], [3.91, 8.04, 5.83], [11.05, 3.01, 8.18], [1.41, 8.47, 0.36], [1.53, 10.72, 2.68], [5.79, 10.0, 0.31], [3.67, 2.66, 8.4], [0.71, 0.85, 10.07], [7.44, 9.21, 2.55], [9.92, 5.06, 2.93]]}}, "density": {"method": "The volume that VASP's r²SCAN+rVV10 gave after the learned potential's quench.", "known_error": "It was 4% from the measured density (root mean square) in 45 oxide glasses and dense films.", "g_per_cm3": 4.14}, "thermal_conductivity": {"method": "Calculated by the harmonic theory of Allen and Feldman, in r²SCAN+rVV10 without spin, by our plane-wave PAW DFT code. That relaxed the cell's atoms again at its volume, to 0.003 eV/Å, and found its force constants by perturbation theory, at 500 eV and Γ. They were interpolated to 4×4×4 wavevectors, with the long-ranged forces of the Born charges. A mode's diffusivity sums its couplings to the others by the heat flux, and we gave that sum's delta function a Gaussian's standard deviation of 1.2 meV, which is four spacings of the lower half of the modes. The modes have Bose–Einstein statistics, and the structure is frozen at every temperature. Anharmonicity, the long free paths of sound waves, any electrons' heat and a film's interfaces are left out.", "known_error": "It usually reads low, and it failed its check on films. For about 55 bulk oxide glasses at room temperature, it gave a median 0.8 of the measured value, and 0.65 to 1.1 for eight in ten. About a quarter of those were measured as diffusivities, which we multiplied by our own heat capacities. For 19 oxide and nitride films the median was 0.8 too, but that range was 0.5 to 1.6, and it predicted the changes between one laboratory's films no better than assuming none. In–Zn and In–Ga–Zn oxides read 0.45 to 0.75, and no oxide of Hf or Zr could be checked. Other temperatures are nearly unchecked, and the cold values can be much lower still, as Si₃N₄'s was at 100 K.", "cautions": ["Some of these results are doubtful; see the notes after them."], "at_300_k_w_per_m_k": 0.623, "along_x_y_and_z_at_300_k_w_per_m_k": [0.58, 0.637, 0.651], "by_temperature_w_per_m_k": {"100 K": 0.352, "150 K": 0.458, "200 K": 0.531, "250 K": 0.583, "300 K": 0.623, "400 K": 0.677, "500 K": 0.711, "600 K": 0.733}, "notes_on_the_results": {"cautions": ["In this cell, some interpolated modes away from Γ are imaginary, and are left out."]}}, "dielectric_response": {"method": "Perturbation theory in r²SCAN+rVV10 by our DFT code, on a shifted 2×2×2 mesh, with the ions' part from the harmonic modes at Γ. One soft mode can dominate that part in a cell.", "known_error": "These weren't themselves checked against measurements. In 356 oxide cells both constants were a median 2% above those of a method in VASP, whose static constant erred by about 25% against measured oxides. That one was 1.6 to 1.8 times too high for five of nine films with much La or Zr, and only 0.4 to 0.6 of the four highest measured constants, those of Nb₂O₅, SrTa₂O₆, LaLuO₃ and a bismuth borate.", "electronic_dielectric_constant": 3.02, "static_dielectric_constant": 12.6, "mean_born_charges_e": {"La": 4.02, "O": -1.95, "Si": 3.21}}, "run_times": ["r²SCAN+rVV10 relaxation, perturbation theory with a field and Allen–Feldman sums in our DFT code (101 atoms): 566 s on 16 vCPUs (AMD EPYC)."]}